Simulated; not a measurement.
{"formula": "YNi5Sn2", "space_group": "Immm", "property": "Bader charges", "method": {"name": "r²SCAN, with Bader's analysis of the density", "program": "our DFT code", "known_error": "In our tests on over 100 crystals, our DFT code's and VASP's mean charges of an element differed by 0.01 e in the median, and by about 0.3 e at most, in perchlorates, where our DFT code's match a calculation with all the electrons."}, "notes": ["Sites are numbered by element in the order of the structure's list, and are given only where an element's atoms differ by 0.05 e or more.", "A Bader charge is not an oxidation state: in a salt it's usually smaller, and in an alloy it also counts how the atoms share the space.", "Our own script averages the atoms' charges, and gives any maximum of the density on a bond between two like atoms of a non-metal or metalloid to those atoms.", "Electrons between the atoms, as in an electride, count as an atom's unless the density has a maximum there.", "The values leave out spin–orbit coupling."], "caution": "The crystal's structure or ground state is in some doubt; see the notes after the results.", "structure": {"cell": {"a": 3.731, "b": 6.427, "c": 10.558}, "sites": [["Y", "2a", 0, 0, 0], ["Ni", "2d", 0.5, 0, 0.5], ["Ni", "8l", 0, 0.1877, 0.3866], ["Sn", "4j", 0.5, 0, 0.2576]], "relaxed_in": "r²SCAN", "starting_structure": "a calculated one from the Alexandria database"}, "values": {"mean_charges_e": {"Y": 1.71, "Ni": -0.4, "Sn": 0.15}, "charges_of_unlike_sites_e": {"Ni1": -0.22, "Ni2": -0.45}, "mean_basin_volumes_Å3": {"Y": 15.4, "Ni": 14.1, "Sn": 20.2}}, "ground_state": {"method": "r²SCAN", "program": "our DFT code", "energy_above_hull_meV_per_atom": 132, "magnetic_order": "none"}, "notes_on_the_results": {"notes": ["The remaining notes are on the crystal's structure and ground state.", "Started from a learned potential's guess instead, DFT relaxes the crystal into another form, with space group Immm and 15.64 Å³ per atom, which is 16 meV per atom lower, and which the energy above the hull doesn't count."]}, "run_times": {"this_property": ["Our DFT code, r²SCAN single point with Bader charges (8 atoms, 800 k-points): 80 s on 4 vCPUs (Intel Xeon)."]}}